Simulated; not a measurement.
{"formula": "PdSnSe3", "space_group": "C2/m", "property": "band gap", "method": {"name": "HSE06, without phonons or spin–orbit coupling, but for the values that name the coupling", "program": "dft", "known_error": "In our tests on nine compounds of Pd, Pt or Ir without moments, none an oxide, fluoride or chloride, HSE06 missed the measured gap by 0.3 eV on average, either way."}, "notes": ["HSE06's band edges were sought on its k-mesh, at points where the ground state's bands lie at or near their edges, and where its own levels pointed to a narrower gap. So a place that symmetry doesn't fix is usually taken from those bands, and is only rough.", "The change that spin–orbit coupling makes to the gap is from HSE06 made self-consistent with it.", "Coordinates of k are in the reciprocal axes of the conventional cell."], "values": {"band_gap_eV": 1.43, "gap_type": "indirect", "valence_top_at": "zone-boundary point k = (0, 0, 0.5)", "conduction_bottom_at": "near k = (0, 0.23, 0.5)", "least_direct_gap_eV": 1.74, "least_direct_gap_at": "near k = (0, 0.21, 0.5)", "band_gap_with_spin_orbit_eV": 1.42, "least_direct_gap_with_spin_orbit_eV": 1.71}, "structure": {"cell": {"a": 15.346, "b": 3.754, "c": 9.606, "beta": 107.01}, "sites": [["Pd", "4i", 0.1212, 0, 0.4732], ["Sn", "4i", 0.4132, 0, 0.1876], ["Se", "4i", 0.1328, 0, 0.9952], ["Se", "4i", 0.3135, 0, 0.3605], ["Se", "4i", 0.4131, 0, 0.701]], "relaxed_in": "r²SCAN+rVV10", "starting_structure": "a calculated one from the Alexandria database"}, "ground_state": {"method": "r²SCAN+rVV10", "program": "dft", "energy_above_hull_meV_per_atom": 46, "band_gap_eV": 0.81, "band_gap_with_spin_orbit_eV": 0.8, "magnetic_order": "none"}, "run_times": {"this_property": ["HSE06 single point with band energies, 2 runs (10 atoms): 28 s (25 k-points, bands at 3 k-points) and 48 s (60 k-points, bands at 7 k-points) on 16 vCPUs (AMD EPYC).", "HSE06+SOC single point with band energies (10 atoms, 25 k-points, bands at 3 k-points): 1.9 min on 32 vCPUs (AMD EPYC).", "Together these used 83 vCPU-minutes."]}}